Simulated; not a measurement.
{"formula": "Ba5SrCa5", "space_group": "P-6m2", "property": "relaxed structure and formation energy", "method": {"name": "r²SCAN", "program": "dft", "known_error": "On alloys and other crystals with few anions or none in our tests, it missed measured formation enthalpies by 0.05 eV per atom and volumes by 1.5% on average. Its competing phases and elements may have used any of our builds. Put on one zero, their energies agreed within 0.13 meV per atom in nine of ten, but about one magnetic run in fifty ended in another state."}, "notes": ["A learned potential took the relaxation's first steps, and DFT finished it. No distortion of lower symmetry was looked for, except any that an order of spins or orbitals brings, so the crystal may be unstable against one.", "The hull is built from a list of measured and predicted phases of these elements, in the same method. Most of those were relaxed by a learned potential and then loosely by DFT, which in a few left the potential's cell as it was.", "The states at the Fermi level are averaged over about 0.1 eV.", "A label such as Ba1 counts that element's sites, in the structure's order.", "The formation energy is relative to bcc Ba, fcc Sr (ferromagnetic in r²SCAN, unlike the real metal; the moments lower that metal by about 8 meV per Sr atom) and fcc Ca.", "Our list of phases has no other structure of this formula, so none was compared."], "caution": "Some of these results are doubtful; see the notes after them.", "structure": {"cell": {"a": 7.388, "c": 13.482}, "sites": [["Ba", "1a", 0, 0, 0], ["Ba", "2h", "1/3", "2/3", 0.3215], ["Ba", "2i", "2/3", "1/3", 0.1915], ["Sr", "1c", "1/3", "2/3", 0], ["Ca", "2g", 0, 0, 0.271], ["Ca", "3k", 0.8313, 0.1687, 0.5]], "relaxed_in": "r²SCAN", "before_relaxation": {"source": "a calculated one from the Alexandria database", "space_group": "P-6m2", "cell": {"a": 7.224, "c": 13.495}, "sites": [["Ba", "1a", 0, 0, 0], ["Ba", "2h", "1/3", "2/3", 0.3247], ["Ba", "2i", "2/3", "1/3", 0.1831], ["Sr", "1c", "1/3", "2/3", 0], ["Ca", "2g", 0, 0, 0.269], ["Ca", "3k", 0.8316, 0.1684, 0.5]]}}, "values": {"formation_energy_eV_per_atom": 0.064, "energy_above_hull_meV_per_atom": 75, "cohesive_energy_eV_per_atom": 1.97, "band_gap_eV": 0.0, "states_at_fermi_level_per_eV_per_atom": 0.74, "unenhanced_sommerfeld_coefficient_mJ_per_K2_per_mol_of_atoms": 1.75, "density_g_per_cm3": 2.54, "volume_Å3_per_atom": 57.93, "magnetic_order": "antiferromagnetic", "kind_of_order_is_decided_in_this_method": true, "net_moment_μB_per_formula_unit": 0.0, "dimensions_of_bonding": 3, "is_polar": false, "nearest_neighbours_Å": {"Ba–Ca": 3.65, "Ca–Ca": 3.65, "Ba–Sr": 4.27}, "neighbours": {"Ba1": "2 Ca at 3.65 Å (180° apart), 3 Sr at 4.27 Å and 6 Ba at 4.99 Å", "Ba2": "9 Ca (3 at 4.32 and 6 at 4.41 Å), 1 Sr at 4.33 Å and 4 Ba (3 at 4.61 and 1 at 4.81 Å)", "Ba3": "6 Ca (3 at 4.40 and 3 at 4.66 Å), 7 Ba (3 at 4.61, 3 at 4.99 and 1 at 5.16 Å) and 3 Sr at 4.99 Å", "Sr": "11 Ba (3 at 4.27, 2 at 4.33 and 6 at 4.99 Å)", "Ca1": "7 Ba (1 at 3.65, 3 at 4.32 and 3 at 4.40 Å) and 3 Ca at 3.77 Å", "Ca2": "6 Ca (2 at 3.65, 2 at 3.74 and 2 at 3.77 Å) and 6 Ba (4 at 4.41 and 2 at 4.66 Å) [icosahedron]"}, "lowest_mixture_of_other_formulas": [{"formula": "Ba13Sr2", "space_group": "P-1", "share_of_atoms": 0.524, "formation_energy_eV_per_atom": -0.022, "structure_is_from": "Alexandria"}, {"formula": "Ca", "share_of_atoms": 0.455}, {"formula": "Sr", "share_of_atoms": 0.021}], "energy_above_that_mixture_meV_per_atom": 75}, "notes_on_the_results": {"notes": ["DFT often gives a metal weak moments that the real one lacks, so this one's may not be real."]}, "run_times": {"relaxation_and_ground_state": ["The learned potential PET-MAD, first guess at the structure, which DFT may not use (11 atoms): 11 s on 4 vCPUs (AMD EPYC).", "r²SCAN single point, 5 runs (11 atoms): from 23 s (75 k-points, light settings) to 3.8 min (100 k-points, spin-polarised, light settings) on 4 vCPUs (Intel Xeon), summing to 10 min.", "r²SCAN single point, 4 runs (spin-polarised, light settings): from 44 s (22 atoms, 50 k-points) to 60 s (11 atoms, 144 k-points) on 16 vCPUs, summing to 3.5 min.", "r²SCAN relaxation, 4 runs (spin-polarised): from 56 s (22 atoms, 50 k-points, 5 steps) to 91 s (22 atoms, 98 k-points, 3 steps) on 16 vCPUs (AMD EPYC), summing to 4.8 min.", "r²SCAN single point with band energies (22 atoms, 98 k-points, bands at 44 k-points, spin-polarised): 4.6 min on 16 vCPUs (Intel Xeon).", "Together these used 4.1 vCPU-hours."]}}